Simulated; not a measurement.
{"formula": "HfCoSb", "space_group": "F-43m", "property": "relaxed structure and ground state", "method": {"name": "PBE+U (U = 3.32 eV on Co)", "program": "dft", "in_general": "The crystal is relaxed with density functional theory in a plane-wave PAW code, using PBE+U, with spin. That is PBE, a GGA functional, with Dudarev's U of 2.4 eV on V, 2.8 eV on Cr, 3.9 eV on Mn, 3.5 eV on Fe, 3.32 eV on Co, 6.2 eV on Ni, 4.38 eV on Mo and 6.2 eV on W. DFT starts from a learned potential's guess (PET-MAD or PET-OMat) where that lies near the starting structure, and from the starting structure too where the guess goes far. A few collinear magnetic orders are tried wherever a moment survives, and the relaxation keeps the starting symmetry unless such an order, or an order of the orbitals, lowers it. All this is at 0 K, for perfectly ordered crystals, without zero-point energy, spin–orbit coupling or long-range dispersion forces. Each U acts on the metal's d orbitals, made orthogonal to its neighbours' orbitals. The values are those that Wang et al. use (2021, Sci. Rep. 11, 15496), but we refitted V's, Cr's and Fe's to measured enthalpies, since theirs act on other orbitals and are too strong on these. With a U the d electrons can settle in several states. So where a magnetic ion's electrons have a choice of orbitals, or a magnet has little or no gap, the DFT code searches for the lowest state within the cell. Where its orbitals have less symmetry than the crystal, the atoms are free to follow."}, "values": {"volume_Å3_per_atom": 18.59, "density_g_per_cm3": 10.7, "band_gap_eV": 1.0, "least_direct_gap_eV": 1.79, "magnetic_order": "none"}, "structure": {"cell": {"a": 6.065}, "sites": [["Hf", "4a", 0, 0, 0], ["Co", "4c", 0.25, 0.25, 0.25], ["Sb", "4b", 0.5, 0.5, 0.5]], "relaxed_in": "PBE+U (U = 3.32 eV on Co)", "starting_structure": "a calculated one from the Open Quantum Materials Database", "before_relaxation": {"space_group": "F-43m", "cell": {"a": 6.026}, "sites": [["Hf", "4a", 0, 0, 0], ["Co", "4c", 0.25, 0.25, 0.25], ["Sb", "4b", 0.5, 0.5, 0.5]]}}, "notes_on_the_results": {"notes": ["Relaxed HfCoSb: space group F-43m, 3 atoms in the primitive cell, 18.59 Å³ per atom, 10.70 g/cm³", "Neighbours: Hf has 4 Co at 2.63 Å and 6 Sb at 3.03 Å. Co has 4 Sb at 2.63 Å and 4 Hf at 2.63 Å. Sb has 4 Co at 2.63 Å and 6 Hf at 3.03 Å.", "Formation energy: not given, since in PBE+U it is measured from an energy of Co fitted to oxides and halides, which may not hold here. In our tests in r²SCAN+U such fitted energies put FeS₂, MoS₂, VN, WC and NiAl 0.3 to 0.6 eV per atom above their measured enthalpies.", "Energy above competing phases: not given, for the same reason.", "Magnetism: no moments survive from a start with parallel spins.", "Occupations of the d shells' natural orbitals, out of 1 for each spin, with U = 3.32 eV on Co: Co, 0.82 × 2, 0.81 × 3 in both spins.", "Band gap (PBE+U): 1.00 eV, indirect, from Γ to X. The least direct gap is 1.79 eV, at a point near k = (0.25, 0.08, 0). Here k is in the reciprocal axes of the conventional cell."], "on_the_method": {"caveats": ["Formation energy: not given, since in PBE+U it is measured from an energy of Co fitted to oxides and halides, which may not hold here. In our tests in r²SCAN+U such fitted energies put FeS₂, MoS₂, VN, WC and NiAl 0.3 to 0.6 eV per atom above their measured enthalpies."]}}, "run_times": {"this_calculation": ["The learned potential PET-OMat, first guess at the structure, which DFT may not use (3 atoms): 12 s on 4 vCPUs (AMD EPYC).", "PBE+U single point, 3 runs (3 atoms): from 4 s (6×6×6 k-mesh, spin-polarised) to 4 s (9×9×9 k-mesh) on 4 vCPUs (AMD EPYC), summing to 12 s.", "PBE+U relaxation (3 atoms, 6×6×6 k-mesh, 4 steps): 5 s on 4 vCPUs (AMD EPYC).", "PBE+U single point with band energies, 4 runs (3 atoms, 9×9×9 k-mesh): from 4 s (bands at 46 k-points) to 4 s (bands at 14 k-points) on 4 vCPUs (AMD EPYC), summing to 16 s.", "Together these used 3.0 vCPU-minutes."]}}